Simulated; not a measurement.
{"formula": "AgRuF7", "space_group": "P2_1/c", "property": "effective masses", "method": {"name": "r²SCAN without spin–orbit coupling or phonons, as the bare bands' conductivity masses, averaged over each edge's carriers at 300 K", "program": "The DFT code and BoltzTraP2 26.3.1", "known_error": "We have no test on magnets, whose masses depend strongly on the functional."}, "notes": ["The layers lie in the bc plane.", "A carrier's mass is the harmonic mean over directions.", "The distance to the next band is the least at one k-point, among the states within 0.1 eV of the edge.", "The moments are held in their order, which a real crystal may have lost at 300 K. Another order, even of nearly the same energy, can halve or double a heavy mass.", "Values are capped at 50 mₑ. A heavier mass is only rough, and the interpolation's noise can make it far too light.", "Coordinates of k are in the reciprocal axes of the conventional cell.", "The remaining notes are on the crystal's structure and ground state.", "r²SCAN can choose the wrong magnetic order, or give one to a crystal that really has none."], "caution": "Some of these results are doubtful; see the notes after them.", "structure": {"cell": {"a": 8.479, "b": 5.48, "c": 12.027, "beta": 112.41}, "sites": [["Ag", "4e", 0.1489, 0.1934, 0.2188], ["Ru", "4e", 0.2839, 0.6981, 0.0587], ["F", "4e", 0.023, 0.6088, 0.7369], ["F", "4e", 0.0485, 0.7491, 0.4988], ["F", "4e", 0.2518, 0.0882, 0.4734], ["F", "4e", 0.2684, 0.5238, 0.193], ["F", "4e", 0.3018, 0.6238, 0.4353], ["F", "4e", 0.313, -0.0092, 0.1519], ["F", "4e", 0.4823, 0.1527, 0.3749]], "relaxed_in": "r²SCAN", "starting_structure": "a calculated one from the Open Quantum Materials Database"}, "values": {"electron_mass_mₑ": 2.6, "electron_masses_by_direction_mₑ": {"along b": 0.88, "at 7° from a": "over 50", "at 7° from the normal to the ab plane": "over 50"}, "electron_mass_within_layers_mₑ": 1.8, "electron_density_of_states_mass_mₑ": 8.3, "effective_density_of_conduction_states_at_300_K_per_cm3": 6e+20, "conduction_bottom_at": "zone-boundary point k = (0, 0.5, 0)", "distance_to_the_next_conduction_band_of_its_spin_eV": 0.0, "hole_mass_mₑ": 2.4, "hole_masses_by_direction_mₑ": {"along b": 0.85, "along c": 11, "normal to the bc plane": "over 50"}, "hole_mass_within_layers_mₑ": 1.6, "hole_density_of_states_mass_mₑ": 5.4, "effective_density_of_valence_states_at_300_K_per_cm3": 3.2e+20, "valence_top_at": "zone-boundary point k = (0, 0.5, 0)", "distance_to_the_next_valence_band_of_its_spin_eV": 0.0}, "ground_state": {"method": "r²SCAN", "program": "dft", "energy_above_hull_meV_per_atom": 0, "magnetic_order": "antiferromagnetic"}, "notes_on_the_results": {"notes": ["Electrons, whose edge lies at the zone-boundary point k = (0, 0.5, 0): 0.88 mₑ along b, 99 at 7° from a and 740 at 7° from the normal to the ab plane, with a harmonic mean of 2.63. Within the layers the mass runs from 0.88 mₑ along b to 510 along c, with a harmonic mean of 1.77, or 1.74 with the heavier counted as 50. Their density-of-states mass, with all bands and valleys, is 8.28 mₑ. At the edge's own wavevector, the next band of its spin lies 0.01 eV higher. Among the states within 0.1 eV of the edge, that vertical distance falls to zero.", "Holes, whose edge lies at the zone-boundary point k = (0, 0.5, 0): 0.85 mₑ along b, 10.6 along c and 89 normal to the bc plane, with a harmonic mean of 2.35. Within the layers the mass runs from 0.85 mₑ along b to 10.6 along c, with a harmonic mean of 1.58. Their density-of-states mass, with all bands and valleys, is 5.43 mₑ. At the edge's own wavevector, the next band of its spin lies 0.09 eV lower. Among the states within 0.1 eV of the edge, that vertical distance falls to zero.", "The gap of these bands, 0.85 eV, is well under HSE06's, 2.68, so their edges may be other states than the real ones, or have other shapes.", "The remaining notes are on the crystal's structure and ground state.", "Without a U, the gap in r²SCAN of a compound with moments on an open d shell can be several times too narrow.", "The ground state leaves out spin–orbit coupling, which is strong on Ru, and can change or remove the moments, and with them the order and any gap."]}, "run_times": {"this_property": ["r²SCAN single point with band energies, 8 runs (36 atoms, 90 k-points, spin-polarised): from 1.9 min (bands at 33 k-points) to 5.9 min (bands at 160 k-points) on 16 vCPUs, summing to 23 min.", "BoltzTraP2, band interpolation and Boltzmann transport (36 atoms, 20 bands, 384 irreducible k-points): 7 s on 4 vCPUs (Intel Xeon).", "Together these used 6.2 vCPU-hours."]}}